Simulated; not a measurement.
{"formula": "Sn3(PO4)F3", "space_group": "R3", "property": "Bader charges", "method": {"name": "r²SCAN, with Bader's analysis of the density", "program": "our DFT code", "known_error": "In our tests on over 100 crystals, our DFT code's and VASP's mean charges of an element differed by 0.01 e in the median, and by about 0.3 e at most, in perchlorates, where our DFT code's match a calculation with all the electrons."}, "notes": ["A Bader charge is not an oxidation state: in a salt it's usually smaller, and in an alloy it also counts how the atoms share the space.", "Our own script averages the atoms' charges, and gives any maximum of the density on a bond between two like atoms of a non-metal or metalloid to those atoms.", "The values leave out spin–orbit coupling.", "The remaining notes are on the crystal's structure and ground state.", "The gap in r²SCAN is typically 20 to 30% too narrow, by our tests."], "values": {"mean_charges_e": {"Sn": 1.55, "P": 3.87, "O": -1.53, "F": -0.8}, "mean_basin_volumes_Å3": {"Sn": 26.3, "P": 2.8, "O": 15.7, "F": 15.6}}, "structure": {"cell": {"a": 11.956, "c": 4.64}, "sites": [["Sn", "9b", 0.0962, 0.5487, 0], ["P", "3a", 0, 0, 0.8362], ["O", "3a", 0, 0, 0.5008], ["O", "9b", 0.0554, 0.1405, 0.9357], ["F", "9b", 0.1316, 0.3967, 0.0546]], "relaxed_in": "r²SCAN", "starting_structure": "a calculated one from the Open Quantum Materials Database"}, "ground_state": {"method": "r²SCAN", "program": "our DFT code", "energy_above_hull_meV_per_atom": 0, "magnetic_order": "none"}, "notes_on_the_results": {"notes": ["The remaining notes are on the crystal's structure and ground state.", "The crystal's relaxation began in space group P1 with 11 atoms in the primitive cell, and ended within 0.03 Å of the higher symmetry of space group R3."]}, "run_times": {"this_property": ["Our DFT code, r²SCAN single point with Bader charges (11 atoms, 200 k-points): 27 s on 16 vCPUs (Intel Xeon)."]}}